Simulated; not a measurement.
{"formula": "Li6NI3", "space_group": "I4/m", "property": "relaxed structure and formation energy", "method": {"name": "r²SCAN", "program": "dft", "known_error": "On compounds other than oxides and halides in our tests, it missed measured formation enthalpies by 0.06 eV per atom and volumes by 1.6% on average. Its competing phases and elements may have used any of our builds. Put on one zero, their energies agreed within 0.13 meV per atom in nine of ten, but about one magnetic run in fifty ended in another state."}, "notes": ["The values with spin–orbit coupling rest on a further run, with no atom moved. All the others leave it out.", "The hull is built from a list of measured and predicted phases of these elements, in the same method. Most of those were relaxed by a learned potential and then loosely by DFT, which in a few left the potential's cell as it was.", "A label such as Li1 counts that element's sites, in the structure's order.", "The formation energy is relative to bcc Li, N₂ molecules and solid I₂.", "The gap in r²SCAN is typically 20 to 30% too narrow, by our tests."], "caution": "Some of these results are doubtful; see the notes after them.", "structure": {"cell": {"a": 6.713, "c": 9.568}, "sites": [["Li", "4e", 0, 0, 0.2007], ["Li", "8h", 0.1163, 0.2629, 0], ["N", "2a", 0, 0, 0], ["I", "2b", 0, 0, 0.5], ["I", "4d", 0, 0.5, 0.25]], "relaxed_in": "r²SCAN", "before_relaxation": {"source": "a calculated one from the Materials Project", "space_group": "Cm", "cell": {"a": 9.424, "b": 9.578, "c": 6.688, "beta": 134.73}, "sites": [["Li", "2a", 0, 0, 0], ["Li", "2a", 0.1449, 0, 0.5257], ["Li", "2a", 0.3797, 0, 0.2327], ["Li", "2a", 0.5262, 0, 0.7599], ["Li", "4b", 0.2667, 0.2007, 0.3895], ["N", "2a", 0.2622, 0, 0.3792], ["I", "2a", 0.756, 0, 0.3664], ["I", "4b", 0.2551, 0.25, 0.8652]]}}, "values": {"formation_energy_eV_per_atom": -1.016, "energy_above_hull_meV_per_atom": 15, "cohesive_energy_eV_per_atom": 2.82, "band_gap_eV": 3.13, "gap_is_direct": false, "least_direct_gap_eV": 3.27, "density_g_per_cm3": 3.36, "volume_Å3_per_atom": 21.56, "magnetic_order": "none", "formation_energy_with_spin_orbit_eV_per_atom": -1.007, "band_gap_with_spin_orbit_eV": 3.13, "least_direct_gap_with_spin_orbit_eV": 3.22, "dimensions_of_bonding": 3, "is_polar": false, "nearest_neighbours_Å": {"Li–N": 1.92, "Li–I": 2.86}, "neighbours": {"Li1": "1 N at 1.92 Å, 4 Li at 2.72 Å and 5 I (1 at 2.86 and 4 at 3.39 Å) [LiNI₅ octahedron, uneven bonds, angles 82 to 98°]", "Li2": "1 N at 1.93 Å, 4 Li (2 at 2.72 and 2 at 2.73 Å) and 3 I (2 at 2.98 and 1 at 3.03 Å)", "N": "6 Li (2 at 1.92 and 4 at 1.93 Å)", "I1": "6 Li (2 at 2.86 and 4 at 3.03 Å)", "I2": "8 Li (4 at 2.98 and 4 at 3.39 Å)"}, "lowest_mixture_of_other_formulas": [{"formula": "Li5NI2", "space_group": "Immm", "share_of_atoms": 0.8, "formation_energy_eV_per_atom": -0.941, "structure_is_by_analogy": true}, {"formula": "LiI", "space_group": "P6_3mc", "share_of_atoms": 0.2, "formation_energy_eV_per_atom": -1.39, "structure_is_from": "the Materials Project"}], "energy_above_that_mixture_meV_per_atom": 15}, "notes_on_the_results": {"notes": ["DFT reaches this structure both by itself and after a learned potential has taken the relaxation's first steps. No distortion of lower symmetry was looked for, except any that an order of spins or orbitals brings, so the crystal may be unstable against one.", "The crystal's relaxation began in space group Cm with 10 atoms in the primitive cell, and ended within 0.03 Å of the higher symmetry of space group I4/m.", "Through its 1 N and 5 I, Li1 shares edges with 12 Li, and corners with 14 Li (Li–N/I–Li 112 to 180°). Through its 1 N and 3 I, Li2 shares edges with 5 Li, and corners with 14 Li (Li–N/I–Li 90 to 180°).", "The competing phase LiI in space group P6_3mc has its ions in tetrahedra, and isn't the usual form, which is rock salt.", "Another structure of this formula, one built by analogy in space group P2_1/c, lies 4 meV per atom below the crystal, which counts as a tie, and has nearly the same volume.", "No moments survive from a start with parallel spins.", "The band gap is indirect, from the zone-boundary point k = (0.5, 0.5, 0) to Γ. The least direct gap lies at Γ. Here k is in the reciprocal axes of the conventional cell."]}, "run_times": {"relaxation_and_ground_state": ["The learned potential PET-MAD, first guess at the structure, which DFT may not use (10 atoms): 9 s on 4 vCPUs (AMD EPYC).", "r²SCAN single point, 3 runs (10 atoms): from 7 s (3×3×3 k-mesh) to 20 s (48 k-points, spin-polarised) on 4 vCPUs (Intel Xeon), summing to 47 s.", "r²SCAN relaxation, 2 runs (10 atoms): 16 s (3×3×3 k-mesh, 4 steps) and 30 s (48 k-points, 6 steps) on 4 vCPUs (Intel Xeon).", "r²SCAN relaxation (10 atoms, 192 k-points, 2 steps): 6 s on 16 vCPUs (AMD EPYC).", "r²SCAN single point with band energies, 2 runs (10 atoms, 48 k-points): 21 s (bands at 69 k-points) and 22 s (bands at 15 k-points) on 4 vCPUs (Intel Xeon).", "r²SCAN+SOC single point with band energies (10 atoms, 3×3×3 k-mesh, bands at 9 k-points): 5 s on 16 vCPUs (AMD EPYC).", "Together these used 13 vCPU-minutes."]}}